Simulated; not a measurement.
{"material": "Sb(0001) on N-ended MoN(11−20) (δ-MoN structure)", "family": "metal films on conducting carbides and nitrides", "design": {"metal": "Sb(0001)", "substrate": "MoN(11-20):N"}, "interface": "Sb(0001) on N-ended MoN(11−20) (δ-MoN structure)", "metal_structure": "α-arsenic", "model": "A clean film on a clean face, at 0 K. It is strained to a common cell with at least six of its atoms to a layer, and never to a smaller one or a multiple of that, even where the two lattices match, so it usually meets the face at many different sites. The work of adhesion is the work to part them, or twice the metal's surface energy if that is less. The contact angle follows from it by the Young–Dupré equation.", "method": "r²SCAN+rVV10 with PAW at 450 eV, in the DFT code. The learned potential PET-MAD searched for the face's reconstruction and the film's placing, and DFT relaxed the lowest that it found, with the ceramic's lower half held and the film's outer layers rigid. There is no dipole correction. Each material's crystal and surface energy, and an insulator's band edges, were calculated once beforehand, and aren't among this design's timed runs.", "check_against_measurements": {"summary": "The work of adhesion was compared with published wetting, mostly read at second hand (Samsonov 1980, Xiao 1996, Nicholas 1998, Frage 2002, and others). Nearly all is of liquid drops, whose works were divided by 0.78, the median ratio of the liquids' measured tensions to the calculated surface energies. Only six pairs on these crystals were scored, too few for a verdict. Changes between Ag, Cu, Co and Ni on TiN were 0.89 J/m² off, against 1.68 for predicting none. The one change of substrate was 2.7 J/m² off, against a single doubtful angle for Co on ZrN, so the least change is supported only for a change of metal. On TiN and TiC, Ag, Cu, Co and Sn came out 0.5 to 1.2 J/m² too high. Pairs that reacted in the laboratory or were disputed were left out, though some are allowed here, such as Co on TiC. The angle was not scored, and the height is unchecked. Those six are all on the rock salt structure. Two that were found later, Cu on Mo₂C and Ag on Ti₂SnC, were missed by 0.1 and 0.2 J/m². The second was calculated to wet fully, so its value is just twice silver's surface energy. The other structures are unchecked, as are films of Sb, Bi and compounds.", "properties": {"work of adhesion": {"bar": "missed, with an error in a change of 1.30 J/m² where at most 0.45 was allowed, on 4 independent changes where 8 were needed", "least_change_taken_as_resolved": "1.5 J/m²"}}}, "warnings": ["This face's ending names its highest atoms, or an ionic crystal's highest cation, which needn't make up its whole outer plane."], "work_of_adhesion_J_per_m2": 0.38, "work_to_part_J_per_m2": 0.38, "work_to_part_before_sides_relax_J_per_m2": 0.41, "work_to_part_by_PET_MAD_J_per_m2": 0.22, "given_back_as_sides_relax_J_per_m2": {"film": 0.01, "ceramic": 0.01}, "contact_angle_degrees": 74, "metal_surface_energy_J_per_m2": 0.3, "ceramic_surface_energy_mean_of_both_faces_J_per_m2": 2.89, "first_layer_above_highest_ceramic_atom_angstrom": 2.26, "first_layer_to_nearest_ceramic_atom": {"Sb–Mo": {"least_angstrom": 3.48, "mean_angstrom": 3.87, "film_atoms": 7, "film_atoms_near_the_least": 2, "near_means_within_angstrom": 0.35}, "Sb–N": {"least_angstrom": 2.71, "mean_angstrom": 3.14, "film_atoms": 7, "film_atoms_near_the_least": 3, "near_means_within_angstrom": 0.35}}, "in_the_top_angstrom_of_a_cell_of_the_bare_face": "2 N", "area_angstrom2": 111.6, "film_principal_strains": [-0.0003, -0.0166], "angle_as_laid_between_film_shortest_in_plane_bond_and_face_shortest_repeat_degrees": 19.4, "k_mesh": [3, 3, 1], "crystals": ["MoN is indexed in P63mc, with a = 5.723 Å, c = 5.630 Å, as DFT relaxed it. It started from the Crystallography Open Database's entry 1532798, which PET-MAD relaxed first.", "Sb is indexed in R-3m, with a = 4.328 Å, c = 11.344 Å, as DFT relaxed it. It started from the Crystallography Open Database's entry 9009655, which PET-MAD relaxed first."], "structure_relaxed_by_PET_MAD": {"cell_angstrom": [[0.0, 11.26, 0.0], [-9.913, 5.63, 0.0], [0.0, 0.0, 30.767]], "elements": ["Mo", "Mo", "Mo", "Mo", "N", "N", "N", "N", "N", "N", "N", "N", "Mo", "Mo", "Mo", "Mo", "Mo", "Mo", "N", "N", "N", "N", "N", "N", "Mo", "Mo", "Mo", "Mo", "N", "N", "Mo", "Mo", "Mo", "Mo", "Mo", "Mo", "N", "N", "N", "N", "N", "N", "N", "N", "Mo", "Mo", "Mo", "Mo", "N", "N", "N", "N", "N", "N", "Mo", "Mo", "Mo", "Mo", "Mo", "Mo", "Mo", "Mo", "N", "N", "Mo", "Mo", "Mo", "Mo", "N", "N", "N", "N", "N", "N", "N", "N", "Mo", "Mo", "Mo", "Mo", "N", "N", "N", "N", "Mo", "Mo", "N", "N", "Mo", "Mo", "Mo", "Mo", "Mo", "Mo", "N", "N", "Sb", "Sb", "Sb", "Sb", "Sb", "Sb", "Sb", "Sb", "Sb", "Sb", "Sb", "Sb", "Sb", "Sb", "Sb", "Sb", "Sb", "Sb", "Sb", "Sb", "Sb", "Sb", "Sb", "Sb", "Sb", "Sb", "Sb", "Sb", "Sb", "Sb", "Sb", "Sb", "Sb", "Sb", "Sb", "Sb", "Sb", "Sb", "Sb", "Sb", "Sb", "Sb"], "positions_angstrom": [[-7.458, 14.056, 12.51], [-7.492, 8.416, 12.482], [-2.421, 11.212, 12.486], [-2.455, 5.57, 12.48], [-3.959, 4.243, 12.501], [-3.959, 9.9, 12.513], [-5.951, 12.706, 12.504], [-5.951, 7.098, 12.498], [-2.252, 1.372, 13.688], [-2.406, 6.947, 13.71], [-7.53, 15.477, 13.709], [-7.694, 9.849, 13.676], [-7.436, 11.275, 12.452], [-7.405, 5.643, 12.473], [-2.478, 2.802, 12.453], [-2.507, 8.428, 12.502], [-4.848, 2.828, 11.227], [-4.839, 8.465, 11.229], [-6.629, 4.139, 11.142], [-6.628, 9.773, 11.144], [-3.285, 12.581, 11.146], [-3.287, 6.955, 11.143], [-8.98, 12.669, 12.397], [-8.978, 7.026, 12.4], [-9.912, 11.279, 11.185], [-9.906, 5.639, 11.193], [-0.002, 2.821, 11.182], [-0.01, 8.461, 11.214], [-0.935, 4.206, 12.367], [-0.932, 9.83, 12.426], [-5.071, 11.278, 11.226], [-5.067, 5.65, 11.213], [-2.566, 2.815, 9.721], [-2.568, 8.451, 9.742], [-7.344, 11.261, 9.724], [-7.344, 5.632, 9.724], [-9.146, 15.51, 9.772], [-9.144, 9.888, 9.765], [-0.766, 1.436, 9.766], [-0.769, 7.077, 9.772], [-5.789, 12.709, 9.74], [-5.79, 7.084, 9.74], [-4.122, 4.265, 9.74], [-4.122, 9.899, 9.744], [-2.41, 11.269, 9.601], [-2.41, 5.639, 9.601], [-7.503, 14.084, 9.601], [-7.503, 8.454, 9.601], [-1.652, 4.091, 8.288], [-1.652, 9.72, 8.288], [-8.261, 12.536, 8.288], [-8.261, 6.906, 8.288], [-3.305, 12.714, 8.288], [-3.305, 7.084, 8.288], [-9.777, 14.084, 8.288], [-9.777, 8.454, 8.288], [-4.957, 5.61, 8.288], [-4.957, 11.239, 8.288], [-4.957, 14.054, 8.288], [-4.957, 8.424, 8.288], [-0.136, 11.269, 8.288], [-0.136, 5.639, 8.288], [-6.608, 4.269, 8.288], [-6.608, 9.899, 8.288], [-7.465, 14.074, 6.882], [-7.465, 8.444, 6.882], [-2.449, 11.259, 6.88], [-2.449, 5.629, 6.88], [-4.073, 4.258, 6.889], [-4.073, 9.887, 6.889], [-5.841, 12.702, 6.888], [-5.841, 7.072, 6.888], [-0.862, 1.497, 6.86], [-0.862, 7.127, 6.86], [-9.052, 15.571, 6.861], [-9.052, 9.941, 6.861], [-7.399, 11.273, 6.649], [-7.399, 5.643, 6.649], [-2.515, 2.829, 6.65], [-2.515, 8.459, 6.65], [-6.488, 4.157, 5.532], [-6.488, 9.786, 5.532], [-8.37, 12.6, 5.5], [-8.37, 6.97, 5.5], [-4.842, 2.771, 5.676], [-4.842, 8.401, 5.676], [-3.426, 12.601, 5.532], [-3.426, 6.971, 5.532], [-0.164, 5.536, 5.665], [-0.164, 11.166, 5.665], [-9.75, 8.351, 5.664], [-9.75, 13.98, 5.664], [-5.072, 11.216, 5.676], [-5.072, 5.586, 5.676], [-1.544, 4.157, 5.5], [-1.544, 9.787, 5.5], [-2.334, 19.886, 15.989], [-3.797, 12.532, 16.006], [-5.16, 16.619, 15.992], [-7.938, 24.598, 15.985], [-6.511, 20.584, 16.03], [-9.418, 17.369, 15.933], [-0.94, 15.765, 15.917], [-4.619, 18.982, 17.588], [-6.12, 23.002, 17.614], [-7.516, 15.8, 17.487], [-0.44, 18.193, 17.442], [-8.934, 19.796, 17.458], [-1.841, 11.027, 17.552], [-3.273, 14.986, 17.491], [0.054, 9.379, 19.975], [-1.362, 13.401, 19.975], [-2.778, 17.422, 19.975], [-5.611, 14.205, 19.975], [-4.195, 21.443, 19.975], [-7.027, 18.226, 19.975], [-8.443, 22.248, 19.975], [-2.306, 19.835, 21.486], [-3.723, 12.596, 21.486], [-5.139, 16.618, 21.486], [-7.971, 24.66, 21.486], [-6.555, 20.639, 21.486], [-9.387, 17.422, 21.486], [-0.89, 15.813, 21.486], [-4.667, 19.03, 23.757], [-6.083, 23.052, 23.757], [-7.499, 15.813, 23.757], [-0.418, 18.226, 23.757], [-8.915, 19.835, 23.757], [-1.834, 10.988, 23.757], [-3.251, 15.009, 23.757], [0.054, 9.379, 25.267], [-1.362, 13.401, 25.267], [-2.778, 17.422, 25.267], [-5.611, 14.205, 25.267], [-4.195, 21.443, 25.267], [-7.027, 18.226, 25.267], [-8.443, 22.248, 25.267]]}, "structure_relaxed_by_DFT": {"cell_angstrom": [[0.0, 11.26, 0.0], [-9.913, 5.63, 0.0], [0.0, 0.0, 30.767]], "elements": ["Mo", "Mo", "Mo", "Mo", "N", "N", "N", "N", "N", "N", "N", "N", "Mo", "Mo", "Mo", "Mo", "Mo", "Mo", "N", "N", "N", "N", "N", "N", "Mo", "Mo", "Mo", "Mo", "N", "N", "Mo", "Mo", "Mo", "Mo", "Mo", "Mo", "N", "N", "N", "N", "N", "N", "N", "N", "Mo", "Mo", "Mo", "Mo", "N", "N", "N", "N", "N", "N", "Mo", "Mo", "Mo", "Mo", "Mo", "Mo", "Mo", "Mo", "N", "N", "Mo", "Mo", "Mo", "Mo", "N", "N", "N", "N", "N", "N", "N", "N", "Mo", "Mo", "Mo", "Mo", "N", "N", "N", "N", "Mo", "Mo", "N", "N", "Mo", "Mo", "Mo", "Mo", "Mo", "Mo", "N", "N", "Sb", "Sb", "Sb", "Sb", "Sb", "Sb", "Sb", "Sb", "Sb", "Sb", "Sb", "Sb", "Sb", "Sb", "Sb", "Sb", "Sb", "Sb", "Sb", "Sb", "Sb", "Sb", "Sb", "Sb", "Sb", "Sb", "Sb", "Sb", "Sb", "Sb", "Sb", "Sb", "Sb", "Sb", "Sb", "Sb", "Sb", "Sb", "Sb", "Sb", "Sb", "Sb"], "positions_angstrom": [[-7.477, 14.059, 12.499], [-7.495, 8.422, 12.463], [-2.43, 11.212, 12.464], [-2.457, 5.578, 12.462], [-3.956, 4.255, 12.523], [-3.954, 9.914, 12.528], [-5.966, 12.735, 12.513], [-5.974, 7.121, 12.513], [-2.276, 1.35, 13.702], [-2.377, 6.916, 13.729], [-7.545, 15.472, 13.718], [-7.662, 9.838, 13.691], [-7.415, 11.265, 12.474], [-7.388, 5.63, 12.486], [-2.502, 2.789, 12.482], [-2.532, 8.414, 12.534], [-4.805, 2.869, 11.218], [-4.803, 8.506, 11.221], [-6.638, 4.121, 11.149], [-6.637, 9.761, 11.147], [-3.279, 12.564, 11.146], [-3.278, 6.941, 11.15], [-8.942, 12.659, 12.419], [-8.929, 7.03, 12.412], [-9.883, 11.272, 11.185], [-9.87, 5.636, 11.186], [-0.042, 2.816, 11.17], [-0.044, 8.457, 11.204], [-0.984, 4.197, 12.394], [-0.99, 9.822, 12.434], [-5.114, 11.32, 11.213], [-5.106, 5.688, 11.213], [-2.596, 2.817, 9.758], [-2.597, 8.45, 9.778], [-7.322, 11.264, 9.752], [-7.329, 5.632, 9.759], [-9.15, 15.51, 9.771], [-9.146, 9.89, 9.765], [-0.77, 1.436, 9.763], [-0.769, 7.078, 9.77], [-5.777, 12.716, 9.745], [-5.776, 7.086, 9.747], [-4.142, 4.272, 9.747], [-4.142, 9.904, 9.748], [-2.41, 11.269, 9.601], [-2.41, 5.639, 9.601], [-7.503, 14.084, 9.601], [-7.503, 8.454, 9.601], [-1.652, 4.091, 8.288], [-1.652, 9.72, 8.288], [-8.261, 12.536, 8.288], [-8.261, 6.906, 8.288], [-3.305, 12.714, 8.288], [-3.305, 7.084, 8.288], [-9.777, 14.084, 8.288], [-9.777, 8.454, 8.288], [-4.957, 5.61, 8.288], [-4.957, 11.239, 8.288], [-4.957, 14.054, 8.288], [-4.957, 8.424, 8.288], [-0.136, 11.269, 8.288], [-0.136, 5.639, 8.288], [-6.608, 4.269, 8.288], [-6.608, 9.899, 8.288], [-7.465, 14.074, 6.882], [-7.465, 8.444, 6.882], [-2.449, 11.259, 6.88], [-2.449, 5.629, 6.88], [-4.073, 4.258, 6.889], [-4.073, 9.887, 6.889], [-5.841, 12.702, 6.888], [-5.841, 7.072, 6.888], [-0.862, 1.497, 6.86], [-0.862, 7.127, 6.86], [-9.052, 15.571, 6.861], [-9.052, 9.941, 6.861], [-7.399, 11.273, 6.649], [-7.399, 5.643, 6.649], [-2.515, 2.829, 6.65], [-2.515, 8.459, 6.65], [-6.488, 4.157, 5.532], [-6.488, 9.786, 5.532], [-8.37, 12.6, 5.5], [-8.37, 6.97, 5.5], [-4.842, 2.771, 5.676], [-4.842, 8.401, 5.676], [-3.426, 12.601, 5.532], [-3.426, 6.971, 5.532], [-0.164, 5.536, 5.665], [-0.164, 11.166, 5.665], [-9.75, 8.351, 5.664], [-9.75, 13.98, 5.664], [-5.072, 11.216, 5.676], [-5.072, 5.586, 5.676], [-1.544, 4.157, 5.5], [-1.544, 9.787, 5.5], [-2.338, 19.885, 16.005], [-3.818, 12.531, 16.022], [-5.144, 16.624, 15.949], [-7.947, 24.585, 16.011], [-6.485, 20.59, 16.075], [-9.418, 17.383, 15.949], [-0.889, 15.763, 15.915], [-4.61, 18.96, 17.602], [-6.125, 23.014, 17.652], [-7.499, 15.8, 17.475], [-0.444, 18.193, 17.447], [-8.92, 19.799, 17.48], [-1.843, 11.026, 17.557], [-3.258, 14.996, 17.46], [0.063, 9.379, 19.9], [-1.353, 13.4, 19.9], [-2.77, 17.422, 19.9], [-5.602, 14.205, 19.9], [-4.186, 21.443, 19.9], [-7.018, 18.226, 19.9], [-8.434, 22.247, 19.9], [-2.298, 19.834, 21.41], [-3.714, 12.596, 21.41], [-5.13, 16.617, 21.41], [-7.962, 24.66, 21.41], [-6.546, 20.639, 21.41], [-9.378, 17.422, 21.41], [-0.881, 15.813, 21.41], [-4.658, 19.03, 23.681], [-6.074, 23.052, 23.681], [-7.49, 15.813, 23.681], [-0.409, 18.226, 23.681], [-8.906, 19.834, 23.681], [-1.826, 10.988, 23.681], [-3.242, 15.009, 23.681], [0.063, 9.379, 25.191], [-1.353, 13.4, 25.191], [-2.77, 17.422, 25.191], [-5.602, 14.205, 25.191], [-4.186, 21.443, 25.191], [-7.018, 18.226, 25.191], [-8.434, 22.247, 25.191]]}, "run_times": ["search of a film's placings with PET-MAD (138 atoms): 112 s on 16 vCPUs (AMD EPYC).", "r²SCAN+rVV10 relaxation of a slab, 5 runs (42 to 138 atoms): 35 to 532 s each on 16 vCPUs (AMD EPYC, Intel Xeon)."]}